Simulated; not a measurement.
{"formula": "Mg2HgZnSe4", "space_group": "I-42m", "property": "point defect", "of": {"defect": "N on Se's site"}, "method": {"name": "DD-RSH-CAM supercell at one k-point, with the atoms held where r²SCAN+rVV10 left them after a search in PBEsol, and corrected for its size", "program": "VASP 6.6.1, with our DFT code for the band gap and the permittivities, and pydefect 0.10.1 for the correction", "known_error": "Four deep acceptors' levels were 0.4 to 1.2 eV deeper than measured."}, "notes": ["Charges from +3 to −1 were calculated, in a supercell of 48 atoms whose images lie 11.1 Å apart. There, at one mean-value k-point, away from Γ, VASP relaxed 15 defect structures with PBEsol, and then, with r²SCAN+rVV10, the best at each charge that the defect held. A relaxation stops, often at its first step in the second functional, once it is predicted to gain under 4 meV more in the first or 8 meV in the second, and that gain is counted. One that runs out of steps may have up to 50 meV left. The size correction (after Kumagai and Oba) uses a static permittivity of 9.8 to 10.1 by axis.", "Only the nearest neighbours are listed, so longer bonds may be left out.", "The remaining notes are on the crystal's structure and ground state.", "The gap in r²SCAN+rVV10 is typically 20 to 30% too narrow, by our tests.", "With spin–orbit coupling a gap in r²SCAN+rVV10 is usually too narrow, so it needn't be nearer the real one than the gap without."], "caution": "Some of these results are doubtful; see the notes after them.", "values": {"host_band_gap_eV": 2.76, "stable_charges": [2, 1, -1], "transition_levels": [{"charges": "+2/+1", "above_valence_band_eV": 0.26, "below_conduction_band_eV": 2.5}, {"charges": "+1/-1", "above_valence_band_eV": 1.04, "below_conduction_band_eV": 1.72}]}, "structure": {"cell": {"a": 5.936, "c": 11.681}, "sites": [["Mg", "4d", 0, 0.5, 0.25], ["Hg", "2a", 0, 0, 0], ["Zn", "2b", 0, 0, 0.5], ["Se", "8i", 0.2338, 0.2338, 0.3747]], "relaxed_in": "r²SCAN+rVV10", "starting_structure": "a calculated one from the Alexandria database"}, "ground_state": {"method": "r²SCAN+rVV10", "program": "our DFT code", "energy_above_hull_meV_per_atom": 29, "magnetic_order": "none"}, "notes_on_the_results": {"notes": ["VASP then ran DD-RSH-CAM on five of the defect's structures and on the perfect cell, with the atoms held. Those are the states that were stable in r²SCAN or might become so, and the hybrid hasn't tested any other charge. The valence-band top is the perfect cell's highest level, moved by r²SCAN's step from its k-point to the true top, and the gap of 2.8 eV is DD-RSH-CAM's by our DFT code. These values leave out spin–orbit coupling, which narrows the ground state's gap by 0.11 eV. DD-RSH-CAM's share of exact exchange falls from 100% at short range to 17% at long range, which is the inverse of the crystal's electronic permittivity, and is half way between at 0.4 Å.", "As the Fermi level rises through the gap, the defect's charge goes from +2 to +1, then −1. (+2/+1) lies 0.26 eV above the valence-band top and 2.50 eV below the conduction-band bottom. (+1/−1) lies 1.04 eV above the valence-band top and 1.72 eV below the conduction-band bottom. It takes more than one electron at once (negative U), and there the charge 0 lies 0.60 eV higher.", "Counting from the valence-band top, the study from r²SCAN+rVV10's energies, in HSE06's gap of 2.1 eV, has (+1/−1) at 0.48 eV. That puts (+1/−1) 1.65 eV below HSE06's conduction-band bottom.", "At a charge of −1, it has 1 Zn at 1.95 Å, 2 Mg at 2.03 Å and 1 Hg at 2.22 Å, where Se had 1 Zn at 2.45 Å, 2 Mg at 2.56 Å and 1 Hg at 2.67 Å. At a charge of +1, it has 1 Zn at 1.99 Å, 1 Se at 2.01 Å and 2 Mg at 2.08 Å, where Se had 1 Zn at 2.45 Å, 2 Mg at 2.56 Å and 1 Hg at 2.67 Å (of which 1 Hg is now 4.38 Å away), and lies 1.1 Å off the site, and one Se atom has moved 1.0 Å towards the defect's site. At a charge of +2, with one unpaired electron and 84% of the atoms' spin on one Se and one N, it has 1 Se at 1.89 Å, 1 Zn at 2.03 Å and 2 Mg at 2.13 Å, where Se had 1 Zn at 2.45 Å, 2 Mg at 2.56 Å and 1 Hg at 2.67 Å (of which 1 Hg is now 4.40 Å away), and lies 1.1 Å off the site, and one Se atom has moved 1.2 Å towards the defect's site.", "At a charge of +2, DD-RSH-CAM leaves a force of 1.3 eV/Å, net of any in the perfect cell, on an atom, so that state might gain up to some tenths of an eV by relaxing.", "That near the valence-band top, and at so high a charge, (+2/+1) may not lie in the gap at all, given the error of the correction for the cell's size."]}, "run_times": {"this_property": ["Our DFT code, r²SCAN DFPT permittivity and Born charges with their ground state (8 atoms, 75 k-points, 7×7×7 k-mesh for the density and further k-points of its own for the field's response): 94 s on 4 vCPUs (AMD EPYC).", "Our DFT code, RPA@r²SCAN dielectric matrix at one q-point with its ground state (8 atoms, 4 k-points, 859 empty bands, 150 eV screening cutoff): 16 s on 16 vCPUs (AMD EPYC).", "Our DFT code, DD-RSH-CAM single point (8 atoms, 75 k-points): 40 s on 16 vCPUs (AMD EPYC).", "Our DFT code, r²SCAN single point, 2 runs (8 atoms): 8 s (75 k-points) and 9 s (200 k-points) on 4 vCPUs (Intel Xeon 6975P-C).", "Our DFT code, r²SCAN single point with band energies, 3 runs (8 atoms): from 9 s (75 k-points, bands at 3 k-points) to 15 s (75 k-points, bands at 49 k-points) on 4 vCPUs, summing to 33 s.", "Our DFT code, HSE06 single point (8 atoms, 75 k-points): 30 s on 16 vCPUs (AMD EPYC).", "Our DFT code, r²SCAN DFPT Γ-point phonons, permittivity and Born charges with their ground state (8 atoms, 75 k-points, 7×7×7 k-mesh for the density and further k-points of its own for the field's response): 88 s on 4 vCPUs (AMD EPYC 9R45).", "pydefect, finite-size charge corrections, 25 runs: 2 to 4 s each on 4 vCPUs, summing to 65 s.", "Its runs, timed or not, include those on the perfect crystal, and the semilocal search for the defect's structures."]}}